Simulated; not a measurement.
{"formula": "CoMn2O6", "space_group": "C2/m", "property": "phonon spectrum", "method": {"name": "harmonic phonons by finite displacements in r²SCAN+U+rVV10", "program": "The DFT code for the forces and phonopy 4.13 for the interpolation, with our own scripts for the force constants and sums", "known_error": "In our tests of r²SCAN on magnetic insulators, mostly with a U, the highest optical frequency at Γ, without any longitudinal shift, was typically 1% from the measured one and at worst 35% (17 crystals), and the entropy, which lacks the spins' part, up to 22% too low (4)."}, "notes": ["The force constants are from frozen waves at 12 distinct wavevectors, on a superlattice that is at least 10 Å across.", "The LO–TO splitting is from Born charges and ε∞ found by perturbation theory with PBEsol+U, on the crystal as relaxed in PBEsol+U, with a U of 3.32 eV on Co and 3.9 eV on Mn, so the longitudinal modes and the highest frequency are less sure than the rest.", "The optical frequencies at Γ are without the shift of the longitudinal modes.", "The sums over the modes are given whether or not the crystal survives to each temperature, and leave out anharmonicity, thermal expansion and the spins' part.", "An instability between the calculated wavevectors could be missed, as could a weak one to a uniform strain.", "The Debye temperature is that of a Debye spectrum with the same mean frequency, and can lie far from the usual one, which rests on the sound waves.", "The dispersion's lines are in the reciprocal axes of the conventional cell, and run from Γ up to the wave that doubles the primitive cell. A point with * is interpolated, which is least sure for the lowest branches, and can make a real mode imaginary. At ζ = 0 the longitudinal modes have their shift for that direction.", "Wavevectors q are in the reciprocal axes of the conventional cell.", "The remaining notes are on the crystal's structure and ground state.", "In our tests on oxides, the gap in r²SCAN with a U missed measured ones by 0.5 eV on average, and was about as often too wide as too narrow.", "r²SCAN+U+rVV10 can choose the wrong magnetic order, or give one to a crystal that really has none."], "caution": "Some of these results are doubtful; see the notes after them.", "values": {"has_imaginary_modes": false, "highest_frequency_cm-1": 703, "optical_frequencies_at_gamma_cm-1": [149, 153, 223, 237, 340, 346, 443, 474, 484, 500, 501, 512, 525, 527, 534, 542, 549, 568, 580, 595, 600, 607, 654, 659], "highest_longitudinal_frequency_at_gamma_cm-1": 703, "frequencies_at_zone_boundary_cm-1": {"q = (1, 0, 1/2)": [39, 40, 79, 155, 157, 220, 234, 343, 349, 440, 471, 484, 494, 497, 513, 525, 529, 533, 540, 540, 560, 574, 598, 603, 638, 673, 674], "q = (1, 0, 0)": [69, 69, 117, 130, 188, 192, 202, 282, 414, 439, 453, 468, 491, 512, 530, 531, 533, 549, 555, 574, 579, 599, 602, 625, 629, 666, 681], "q = (0, 0, 1/2)": [70, 73, 113, 129, 191, 194, 212, 281, 417, 443, 468, 470, 486, 513, 529, 530, 531, 546, 552, 567, 576, 592, 601, 619, 620, 678, 680], "q = (1/2, 1/2, 1/2)": [190, 195, 213, 284, 304, 322, 394, 398, 420, 423, 461, 474, 477, 482, 489, 508, 514, 548, 548, 555, 568, 585, 595, 606, 620, 629, 635], "q = (1/2, 1/2, 0)": [194, 199, 203, 285, 303, 322, 396, 397, 417, 417, 455, 466, 467, 488, 489, 514, 517, 541, 543, 550, 561, 585, 599, 617, 629, 637, 641]}, "dispersion_cm-1": {"(ζ, 0, 0)": {"ζ = 0": [0, 0, 0, 149, 153, 223, 237, 341, 346, 443, 474, 484, 501, 509, 525, 527, 534, 542, 549, 562, 580, 593, 600, 605, 654, 654, 687], "ζ = 1/2*": [39, 59, 96, 104, 181, 187, 268, 275, 392, 441, 470, 471, 487, 518, 522, 532, 535, 549, 550, 572, 576, 590, 605, 610, 642, 666, 684], "ζ = 1": [69, 69, 117, 130, 188, 192, 202, 282, 414, 439, 453, 468, 491, 512, 530, 531, 533, 549, 555, 574, 579, 599, 602, 625, 629, 666, 681]}, "(0, ζ, 0)": {"ζ = 0": [0, 0, 0, 149, 153, 223, 239, 340, 346, 443, 484, 500, 501, 506, 512, 525, 527, 534, 549, 568, 580, 595, 600, 607, 654, 659, 692], "ζ = 1/2*": [193, 201, 203, 289, 297, 326, 394, 403, 406, 424, 456, 466, 466, 486, 489, 515, 522, 532, 544, 550, 566, 585, 596, 618, 627, 638, 640], "ζ = 1": [69, 69, 117, 130, 188, 192, 202, 282, 414, 439, 453, 468, 491, 512, 530, 531, 533, 549, 555, 574, 579, 599, 602, 625, 629, 666, 681]}, "(0, 0, ζ)": {"ζ = 0": [0, 0, 0, 149, 153, 223, 237, 341, 346, 443, 474, 484, 501, 509, 525, 527, 534, 542, 549, 560, 580, 595, 600, 604, 654, 658, 676], "ζ = 1/4*": [36, 59, 99, 108, 180, 193, 267, 276, 394, 443, 470, 483, 485, 517, 523, 528, 533, 547, 548, 563, 580, 593, 598, 610, 636, 672, 678], "ζ = 1/2": [70, 73, 113, 129, 191, 194, 212, 281, 417, 443, 468, 470, 486, 513, 529, 530, 531, 546, 552, 567, 576, 592, 601, 619, 620, 678, 680]}}, "density_of_states": {"bin_width_cm-1": 40, "percent_of_modes": [0, 2, 3, 3, 5, 5, 3, 4, 3, 4, 4, 10, 12, 16, 13, 9, 5, 1]}, "mean_frequency_cm-1": 447, "mean_frequency_by_element_cm-1": {"Co": 342, "Mn": 336, "O": 502}, "debye_temperature_of_the_mean_frequency_K": 858, "widest_gap_cm-1": 0, "zero_point_energy_meV_per_atom": 83.2, "vibrational_free_energy_meV_per_atom": {"50 K": 83, "100 K": 82, "200 K": 77, "298 K": 67, "600 K": 2, "1000 K": -137}, "vibrational_entropy_J_per_K_mol_atoms": {"50 K": 0.6, "100 K": 2.3, "200 K": 7.5, "298 K": 13.2, "600 K": 27.3, "1000 K": 39.2}, "isochoric_heat_capacity_J_per_K_mol_atoms": {"50 K": 1.3, "100 K": 4.1, "200 K": 11.7, "298 K": 16.9, "600 K": 22.4, "1000 K": 24.0}, "isochoric_specific_heat_at_298_K_J_per_g_K": 0.574, "mean_on_site_force_constant_N_per_m": {"Co": 515, "Mn": 459, "O": 253}, "rms_displacement_along_one_axis_at_298_K_Å": {"Co": 0.067, "Mn": 0.069, "O": 0.077}, "rms_displacement_along_one_axis_at_0_K_Å": {"Co": 0.035, "Mn": 0.036, "O": 0.051}, "rms_displacement_by_axis_at_298_K_Å": {"Co": {"a": 0.076, "b": 0.051, "c": 0.08}, "Mn": {"a": 0.078, "b": 0.052, "c": 0.081}, "O": {"a": 0.083, "b": 0.068, "c": 0.085}}}, "structure": {"cell": {"a": 12.002, "b": 2.852, "c": 5.5, "beta": 100.34}, "sites": [["Co", "2a", 0, 0, 0], ["Mn", "4i", 0.3341, 0, 0.6689], ["O", "4i", 0.1577, 0, 0.1003], ["O", "4i", 0.1737, 0, 0.5622], ["O", "4i", 0.4931, 0, 0.774]], "relaxed_in": "r²SCAN+U+rVV10 (U = 2.3 eV on Co and 1.7 eV on Mn)", "starting_structure": "a calculated one from the Alexandria database"}, "ground_state": {"method": "r²SCAN+U+rVV10", "program": "dft", "energy_above_hull_meV_per_atom": 120, "magnetic_order": "ferromagnetic", "kind_of_order_is_decided_in_this_method": false}, "notes_on_the_results": {"notes": ["The zone's boundary is listed only where a wave doubles the cell. The softest mode there has 42% of its kinetic energy on Mn, 36% on O and 23% on Co.", "The spectrum has no gap wider than 6 cm⁻¹.", "The displacements are rough, since they rest on long waves that slide layers, chains or molecules past one another.", "The forces are those of its calculated ferromagnetic order at 0 K.", "The remaining notes are on the crystal's structure and ground state.", "The magnetic order is undecided, since the lowest states are too close to rank with confidence.", "The gap depends on the order: in r²SCAN+U+rVV10 and on the same k-points, another state, with opposed spins and no net moment, has a gap that is 0.30 eV wider."]}, "run_times": {"this_property": ["r²SCAN+U+rVV10 single point, 144 runs (spin-polarised): from 9 s (9 atoms, 288 k-points) to 3.1 min (54 atoms, 48 k-points) on 16 vCPUs (AMD EPYC), summing to 3.0 h.", "PBEsol+U single point, 4 runs (9 atoms, spin-polarised): from 9 s (60 k-points, light settings) to 14 s (120 k-points) on 4 vCPUs (AMD EPYC), summing to 43 s.", "PBEsol+U search for the lowest filling of the orbitals, 2 runs (9 atoms, 30 k-points, spin-polarised, light settings): 7 to 37 s each on 4 vCPUs (AMD EPYC).", "PBEsol+U relaxation, 2 runs (9 atoms, spin-polarised): 18 s (96 k-points, 2 steps) and 47 s (120 k-points, 11 steps) on 4 vCPUs (AMD EPYC).", "PBEsol+U relaxation (9 atoms, 405 k-points, spin-polarised, 2 steps): 13 s on 16 vCPUs (AMD EPYC).", "PBEsol+U single point with band energies (9 atoms, 405 k-points, bands at 182 k-points, spin-polarised): 14 s on 16 vCPUs (AMD EPYC).", "PBEsol+U single point with band energies (9 atoms, 405 k-points, bands at 60 k-points, spin-polarised): 39 s on 4 vCPUs (AMD EPYC).", "PBEsol+U DFPT permittivity and Born charges with their ground state (9 atoms, 160 k-points, further k-points of its own for the field's response, spin-polarised): 49 s on 16 vCPUs (AMD EPYC).", "phonopy, phonon spectrum and thermal properties from given force constants (9 atoms): 4 s on 4 vCPUs (AMD EPYC).", "phonopy, phonon density of states from given force constants (9 atoms): 3 s on 4 vCPUs (AMD EPYC).", "phonopy, phonon dispersion from given force constants (9 atoms): 1 s on 4 vCPUs (AMD EPYC).", "Together these used 48 vCPU-hours."]}}